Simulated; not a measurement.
{"formula": "Bi(HSeO3)(SeO3)", "space_group": "Cc", "property": "point defect", "of": {"defect": "Mg on Bi's site"}, "method": {"name": "r²SCAN+rVV10 supercell at one k-point, searched from several starting structures in PBEsol, corrected for its size, and set against HSE06's band edges", "program": "VASP 6.6.1, with our DFT code for the band edges and the permittivity, and pydefect 0.10.1 for the correction", "known_error": "Twenty-four acceptors' levels were 0.26 eV from measured ones on average, and mostly too deep, and localised holes were up to 0.8 eV too deep; formation energies were 0.5 eV off for Schottky and Frenkel pairs, nearly all in halides, and a like calculation of neutral oxygen vacancies was 0.8 eV off."}, "notes": ["Charges from +1 to −1 were calculated, in a supercell of 120 atoms whose images lie 11.0 Å apart. There, at one k-point, VASP relaxed eight defect structures with PBEsol, and then, with r²SCAN+rVV10, the best at each charge that the defect held. A relaxation stops, often at its first step in the second functional, once it is predicted to gain under 4 meV more in the first or 8 meV in the second, and that gain is counted. One that runs out of steps may have up to 50 meV left. The size correction (after Kumagai and Oba) uses a static permittivity of 8.6 to 18.9 by axis.", "Places off the site weren't searched at a charge of −1, and so small an ion may lie lower at one. Only the nearest neighbours are listed, so longer bonds may be left out. In such a compound of Bi, HSE06's gap may be too wide as well as too narrow, and the levels' depths err with it. The edges' error also passes into the formation energies of charged states, and of those with a shallow or localised carrier.", "The remaining notes are on the crystal's structure and ground state.", "Without spin–orbit coupling, a wide gap in r²SCAN+rVV10 of an oxide of Bi is typically within about 10% of the measured edge of absorption.", "With spin–orbit coupling a gap in r²SCAN+rVV10 is usually too narrow, so it needn't be nearer the real one than the gap without."], "caution": "Some of these results are doubtful; see the notes after them.", "values": {"host_band_gap_eV": 4.88, "stable_charges": [0, -1], "further_charges_may_be_stable": true, "transition_levels": [{"charges": "0/-1", "above_valence_band_eV": 1.14, "below_conduction_band_eV": 3.74, "kind": "hole localised at the defect"}], "formation_energy_with_fermi_level_at_valence_band_top_eV": {"+1": 2.04, "0": 1.74, "-1": 2.88}, "formation_energy_with_fermi_level_in_mid_gap_eV": 0.44, "growth_for_these_energies": {"favours_the_defect": "most", "chemical_potentials_from_elements_at_0_K_eV": {"Mg": -6.09, "Bi": -2.7}, "in_equilibrium_with": ["the phases into which the crystal would decompose, in its place", "O₂ gas at 1000 K and 1 bar", "solid MgSe₂O₅ from the Materials Project", "solid Mg(HSeO₃)₂ from the Materials Project"]}, "unpaired_electrons": {"0": 1, "-1": 0}}, "structure": {"cell": {"a": 5.483, "b": 7.547, "c": 13.939, "beta": 89.24}, "sites": [["Bi", "4a", 0, 0.1936, 0], ["H", "4a", -0.0843, 0.1082, 0.7994], ["Se", "4a", 0.456, 0.0667, 0.1404], ["Se", "4a", 0.478, 0.3081, 0.822], ["O", "4a", 0.2599, 0.2468, 0.3576], ["O", "4a", 0.2215, 0.3257, 0.6235], ["O", "4a", 0.3267, 0.3543, 0.9256], ["O", "4a", 0.2435, 0.2313, 0.1299], ["O", "4a", 0.4093, -0.0261, 0.0276], ["O", "4a", 0.5592, 0.5278, 0.789]], "relaxed_in": "r²SCAN+rVV10", "starting_structure": "a calculated one from the Materials Project"}, "ground_state": {"method": "r²SCAN+rVV10", "program": "our DFT code", "energy_above_hull_meV_per_atom": 27, "magnetic_order": "none"}, "notes_on_the_results": {"notes": ["Aligned by the mean electrostatic potential, HSE06's valence-band top lies 0.50 eV below r²SCAN+rVV10's, and its conduction-band bottom 0.38 eV above r²SCAN+rVV10's, whose gap is 4.00 eV with the supercell's settings. These values leave out spin–orbit coupling, which narrows the ground state's gap by 0.75 eV. Unless it is said below, a deep level stays put while those edges move, so its depth changes by that edge's shift.", "At the level (0/−1) the hole is localised on and around one O (one with 1 Mg and 1 Se neighbours). Its energy is taken from the orbital that it empties, in the distorted cell with that orbital filled, since r²SCAN would spread it out, and moves with the valence-band top from r²SCAN to HSE06. In our tests holes that spread this far over their neighbours came out 0.2 to 0.3 eV too deep in a cell of the usual size. It isn't known whether the defect can turn positive, since no starting structure put a second hole into the first one's distortion.", "At a charge of −1, it has 5 O at 1.99 to 2.09 Å, where Bi had 5 O at 2.21 to 2.44 Å, and lies 0.6 Å off the site. At a charge of 0 the defect has the localised hole. 30% of its orbital is on one O, with 25% on one Se and 34% in all on two more O nearby. The first O's bond to Se, of 1.65 Å, hardly changes, and its bond to Mg, of 2.04 Å, lengthens by 0.10 Å. The O moves 0.20 Å relative to those neighbours.", "At a charge of +1 it or the atoms near it can rearrange, but the best such structure that was found misses being stable by 0.29 eV where it comes nearest: it has 6 O at 2.01 to 2.43 Å, where Bi had 5 O at 2.21 to 2.44 Å, and lies 0.4 Å off the site, and one O atom has moved 1.1 Å off its site.", "These energies put the crystal 27 meV per atom above its competing phases, which is within the functional's error, so the chemical potentials are those at which those phases coexist.", "The following capture's numbers are only for information, and aren't settled, since the carrier is loosely trapped, and in GaN such a one's emission came out 0.8 eV too low. At a charge of 0 the defect can capture an electron from the conduction-band bottom, which frees 3.74 eV. The atoms then move, by 5.6 amu^½ Å in mass-weighted distance, and give 1.13 eV to phonons, so the emission peaks at 2.61 eV. Of that relaxation, 0.29 eV is the correction for the cell's size, mostly for the ions' polarisation beyond it. The motion and its forces are only those within the cell. By the forces that set off that motion, the phonons' mean energy is 64 meV, and so the Huang–Rhys factor is 18. That makes the band 0.63 eV wide at half its height in the cold, and 0.69 eV at 300 K. The two states' parabolas cross 1.5 eV up, which is the classical barrier to capture without light. Any error in HSE06's gap passes into these energies.", "By this method a hole also traps itself in the perfect crystal, by 0.57 eV, so no more than the rest of its depth binds it to the defect.", "H₂ and O₂ are taken as no richer than at 1000 K and 1 bar, and all else is at 0 K. With the Fermi level less than 2.00 eV below the conduction-band bottom its energy is below zero, so it would form until it had pushed the Fermi level back.", "The remaining notes are on the crystal's structure and ground state.", "The crystal's relaxation moved far from the starting structure."]}, "run_times": {"this_property": ["Our DFT code, r²SCAN single point (20 atoms, 30 k-points): 12 s on 4 vCPUs (Intel Xeon).", "Our DFT code, r²SCAN single point (20 atoms, 144 k-points): 11 s on 16 vCPUs (Intel Xeon).", "Our DFT code, r²SCAN single point with band energies, 2 runs (20 atoms, 30 k-points): 17 s (bands at 45 k-points) and 68 s (bands at 79 k-points) on 16 vCPUs (Intel Xeon).", "Our DFT code, r²SCAN single point with band energies, 2 runs (20 atoms): 22 s (30 k-points, bands at 15 k-points) and 26 s (72 k-points, bands at 4 k-points) on 4 vCPUs (Intel Xeon).", "Our DFT code, HSE06 single point with band energies (20 atoms, 30 k-points, bands at 4 k-points): 14 min on 16 vCPUs (Intel Xeon).", "Our DFT code, r²SCAN DFPT Γ-point phonons, permittivity and Born charges with their ground state (20 atoms, 30 k-points, 144-point k-mesh for the field's response in a reduced basis): 16 min on 16 vCPUs (Intel Xeon).", "pydefect, finite-size charge corrections, 16 runs: 2 to 4 s each on 4 vCPUs (Intel Xeon), summing to 46 s.", "Its runs, timed or not, include those on the perfect crystal, and any on an element, but not those behind its hull of competing phases."]}}